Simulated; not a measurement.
{"series": "recombinative desorption, as the reaction changes (crystal: AlN; face: (0001); cover of the other sites: H; site: two neighbouring top atoms)", "what_changes": "the reaction", "about": "These values are gathered from the members' own records, and the series may have further members that aren't given here. A pair of members is compared in the methods that have both. The methods disagree on it if two put it in opposite orders, each by more than any stated margin, and it's otherwise too close to tell if one is within that margin. Signs are counted likewise. A percentage is null where the mean size is within the margin. Agreement between methods doesn't show that they're right.", "quantities": [{"quantity": "the barrier from the lowest earlier minimum on the surface to the saddle, in eV", "methods_and_checks": ["Plane-wave PAW DFT on slabs in VASP 6.6.1, with no zero-point terms. A learned potential proposed the structures, r²SCAN+rVV10 converged them, and any other method is a single point on those. This sort of step missed our check against measurements. Against 6 measured barriers to the desorption of H₂ from Si, Ge and diamond, and of HCl and HBr from Ge, with zero-point terms added and the lowest of our mechanisms for each, r²SCAN+rVV10 was off by 0.33 eV on average (15% of their mean size), and too high in 4. On the same structures the error was 0.34 eV (15%) in HSE06-D3(BJ), 0.43 eV (19%) in rev-vdW-DF2, 0.49 eV (21%) in RPBE. Of 8 differences over 0.3 eV between those cases, r²SCAN+rVV10 had the right sign in 8, and was off by 0.63 eV (39%) on average. Most of the references rest on desorption peaks with an assumed prefactor, and are uncertain by about 15%. The largest misses, on diamond, are each for one mechanism. These checks, and any counts of repeated searches, are from calculations in our DFT code, another code. On our DFT code's structures for 81 cases, VASP's barriers and energies differed from that code's by a mean 0.016 eV in r²SCAN+rVV10 (1.4% of their mean size), by 0.009 eV or less in HSE06-D3(BJ) and RPBE (under 1%), and by 0.031 eV in rev-vdW-DF2 (3%). In the 38 quickest of 64 cases that were repeated whole, r²SCAN+rVV10's values differed by a median 0.013 eV (1%). But three of those searches ended with another path or site, and had values up to fourfold, or 1.5 eV, apart. RPBE has no dispersion term, so can put a state that dispersion binds, as it does a large adsorbed molecule, far too high. The methods' agreement is therefore also counted without it."], "members": [{"member": "H* + H* → H₂(g), at two neighbouring top atoms (Al–H and Al–H), with one top atom in four uncovered", "note": "Its own record lists a doubt.", "r²SCAN+rVV10": 2.25, "HSE06-D3(BJ)": 2.4, "rev-vdW-DF2": 2.16, "RPBE": 2.14}, {"member": "NH₂* + H* → NH₃(g), at two neighbouring top atoms (Al–NH₂ and Al–H), with one top atom in four uncovered", "note": "Its own record lists a doubt.", "r²SCAN+rVV10": 2.59, "HSE06-D3(BJ)": 2.62, "rev-vdW-DF2": 2.39, "RPBE": 2.33}], "agreement": {"margin": 0.03, "all methods but RPBE": {"on_each_member's_sign": {"agree": 2, "disagree": 0}, "on_each_pair's_order": {"agree": 1, "disagree": 0}}, "all methods": {"on_each_member's_sign": {"agree": 2, "disagree": 0}, "on_each_pair's_order": {"agree": 1, "disagree": 0}}, "HSE06-D3(BJ) against r²SCAN+rVV10": {"on_each_member's_sign": {"agree": 2, "disagree": 0}, "on_each_pair's_order": {"agree": 1, "disagree": 0}, "mean_difference": 0.09, "mean_absolute_difference_as_percent_of_the_mean_size": 3.7, "mean_absolute_difference_in_changes_between_members_as_percent_of_their_mean_size": 35.3}, "rev-vdW-DF2 against r²SCAN+rVV10": {"on_each_member's_sign": {"agree": 2, "disagree": 0}, "on_each_pair's_order": {"agree": 1, "disagree": 0}, "mean_difference": -0.145, "mean_absolute_difference_as_percent_of_the_mean_size": 6.0, "mean_absolute_difference_in_changes_between_members_as_percent_of_their_mean_size": 32.4}, "RPBE against r²SCAN+rVV10": {"on_each_member's_sign": {"agree": 2, "disagree": 0}, "on_each_pair's_order": {"agree": 1, "disagree": 0}, "mean_difference": -0.185, "mean_absolute_difference_as_percent_of_the_mean_size": 7.6, "mean_absolute_difference_in_changes_between_members_as_percent_of_their_mean_size": 44.1}}}, {"quantity": "the largest rise on the whole way from the reactants to the products, any desorption included, in eV", "methods_and_checks": ["Plane-wave PAW DFT on slabs in VASP 6.6.1, with no zero-point terms. A learned potential proposed the structures, r²SCAN+rVV10 converged them, and any other method is a single point on those. This sort of step missed our check against measurements. Against 6 measured barriers to the desorption of H₂ from Si, Ge and diamond, and of HCl and HBr from Ge, with zero-point terms added and the lowest of our mechanisms for each, r²SCAN+rVV10 was off by 0.33 eV on average (15% of their mean size), and too high in 4. On the same structures the error was 0.34 eV (15%) in HSE06-D3(BJ), 0.43 eV (19%) in rev-vdW-DF2, 0.49 eV (21%) in RPBE. Of 8 differences over 0.3 eV between those cases, r²SCAN+rVV10 had the right sign in 8, and was off by 0.63 eV (39%) on average. Most of the references rest on desorption peaks with an assumed prefactor, and are uncertain by about 15%. The largest misses, on diamond, are each for one mechanism. These checks, and any counts of repeated searches, are from calculations in our DFT code, another code. On our DFT code's structures for 81 cases, VASP's barriers and energies differed from that code's by a mean 0.016 eV in r²SCAN+rVV10 (1.4% of their mean size), by 0.009 eV or less in HSE06-D3(BJ) and RPBE (under 1%), and by 0.031 eV in rev-vdW-DF2 (3%). In the 38 quickest of 64 cases that were repeated whole, r²SCAN+rVV10's values differed by a median 0.013 eV (1%). But three of those searches ended with another path or site, and had values up to fourfold, or 1.5 eV, apart. RPBE has no dispersion term, so can put a state that dispersion binds, as it does a large adsorbed molecule, far too high. The methods' agreement is therefore also counted without it."], "members": [{"member": "H* + H* → H₂(g), at two neighbouring top atoms (Al–H and Al–H), with one top atom in four uncovered", "note": "Its own record lists a doubt.", "r²SCAN+rVV10": 2.64, "HSE06-D3(BJ)": 2.83, "rev-vdW-DF2": 2.44, "RPBE": 2.21}, {"member": "NH₂* + H* → NH₃(g), at two neighbouring top atoms (Al–NH₂ and Al–H), with one top atom in four uncovered", "note": "Its own record lists a doubt.", "r²SCAN+rVV10": 4.22, "HSE06-D3(BJ)": 4.27, "rev-vdW-DF2": 3.91, "RPBE": 3.31}], "agreement": {"margin": 0.03, "all methods but RPBE": {"on_each_member's_sign": {"agree": 2, "disagree": 0}, "on_each_pair's_order": {"agree": 1, "disagree": 0}}, "all methods": {"on_each_member's_sign": {"agree": 2, "disagree": 0}, "on_each_pair's_order": {"agree": 1, "disagree": 0}}, "HSE06-D3(BJ) against r²SCAN+rVV10": {"on_each_member's_sign": {"agree": 2, "disagree": 0}, "on_each_pair's_order": {"agree": 1, "disagree": 0}, "mean_difference": 0.12, "mean_absolute_difference_as_percent_of_the_mean_size": 3.5, "mean_absolute_difference_in_changes_between_members_as_percent_of_their_mean_size": 8.9}, "rev-vdW-DF2 against r²SCAN+rVV10": {"on_each_member's_sign": {"agree": 2, "disagree": 0}, "on_each_pair's_order": {"agree": 1, "disagree": 0}, "mean_difference": -0.255, "mean_absolute_difference_as_percent_of_the_mean_size": 7.4, "mean_absolute_difference_in_changes_between_members_as_percent_of_their_mean_size": 7.0}, "RPBE against r²SCAN+rVV10": {"on_each_member's_sign": {"agree": 2, "disagree": 0}, "on_each_pair's_order": {"agree": 1, "disagree": 0}, "mean_difference": -0.67, "mean_absolute_difference_as_percent_of_the_mean_size": 19.5, "mean_absolute_difference_in_changes_between_members_as_percent_of_their_mean_size": 30.4}}}, {"quantity": "the reaction energy, in eV", "methods_and_checks": ["Plane-wave PAW DFT on slabs in VASP 6.6.1, with no zero-point terms. A learned potential proposed the structures, r²SCAN+rVV10 converged them, and any other method is a single point on those. This sort of step missed our check against measurements. Against 6 measured barriers to the desorption of H₂ from Si, Ge and diamond, and of HCl and HBr from Ge, with zero-point terms added and the lowest of our mechanisms for each, r²SCAN+rVV10 was off by 0.33 eV on average (15% of their mean size), and too high in 4. On the same structures the error was 0.34 eV (15%) in HSE06-D3(BJ), 0.43 eV (19%) in rev-vdW-DF2, 0.49 eV (21%) in RPBE. Of 8 differences over 0.3 eV between those cases, r²SCAN+rVV10 had the right sign in 8, and was off by 0.63 eV (39%) on average. Most of the references rest on desorption peaks with an assumed prefactor, and are uncertain by about 15%. The largest misses, on diamond, are each for one mechanism. These checks, and any counts of repeated searches, are from calculations in our DFT code, another code. On our DFT code's structures for 81 cases, VASP's barriers and energies differed from that code's by a mean 0.016 eV in r²SCAN+rVV10 (1.4% of their mean size), by 0.009 eV or less in HSE06-D3(BJ) and RPBE (under 1%), and by 0.031 eV in rev-vdW-DF2 (3%). In the 38 quickest of 64 cases that were repeated whole, r²SCAN+rVV10's values differed by a median 0.013 eV (1%). But three of those searches ended with another path or site, and had values up to fourfold, or 1.5 eV, apart. RPBE has no dispersion term, so can put a state that dispersion binds, as it does a large adsorbed molecule, far too high. The methods' agreement is therefore also counted without it."], "members": [{"member": "H* + H* → H₂(g), at two neighbouring top atoms (Al–H and Al–H), with one top atom in four uncovered", "note": "Its own record lists a doubt.", "r²SCAN+rVV10": 2.64, "HSE06-D3(BJ)": 2.83, "rev-vdW-DF2": 2.44, "RPBE": 2.21}, {"member": "NH₂* + H* → NH₃(g), at two neighbouring top atoms (Al–NH₂ and Al–H), with one top atom in four uncovered", "note": "Its own record lists a doubt.", "r²SCAN+rVV10": 4.22, "HSE06-D3(BJ)": 4.27, "rev-vdW-DF2": 3.91, "RPBE": 3.31}], "agreement": {"margin": 0.03, "all methods but RPBE": {"on_each_member's_sign": {"agree": 2, "disagree": 0}, "on_each_pair's_order": {"agree": 1, "disagree": 0}}, "all methods": {"on_each_member's_sign": {"agree": 2, "disagree": 0}, "on_each_pair's_order": {"agree": 1, "disagree": 0}}, "HSE06-D3(BJ) against r²SCAN+rVV10": {"on_each_member's_sign": {"agree": 2, "disagree": 0}, "on_each_pair's_order": {"agree": 1, "disagree": 0}, "mean_difference": 0.12, "mean_absolute_difference_as_percent_of_the_mean_size": 3.5, "mean_absolute_difference_in_changes_between_members_as_percent_of_their_mean_size": 8.9}, "rev-vdW-DF2 against r²SCAN+rVV10": {"on_each_member's_sign": {"agree": 2, "disagree": 0}, "on_each_pair's_order": {"agree": 1, "disagree": 0}, "mean_difference": -0.255, "mean_absolute_difference_as_percent_of_the_mean_size": 7.4, "mean_absolute_difference_in_changes_between_members_as_percent_of_their_mean_size": 7.0}, "RPBE against r²SCAN+rVV10": {"on_each_member's_sign": {"agree": 2, "disagree": 0}, "on_each_pair's_order": {"agree": 1, "disagree": 0}, "mean_difference": -0.67, "mean_absolute_difference_as_percent_of_the_mean_size": 19.5, "mean_absolute_difference_in_changes_between_members_as_percent_of_their_mean_size": 30.4}}}]}